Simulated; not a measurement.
{"property": "formation energy and charge levels of a defect in a 2D semiconductor or insulator", "host": "monolayer GaS (GaSe type)", "formula": "GaS", "defect": "an adatom of N", "symbol": "N_ad", "series": ["Adatoms on monolayer GaS, with what is put in changing", "Monolayers with N as an adatom, with the host changing"], "method": "Plane-wave PAW DFT in our DFT code, on a free-standing monolayer that repeats only in its plane, with no symmetry and no vibrations. r²SCAN+rVV10 made 118 rough relaxations in a cell of 48 sites at one k-point, from different sites, remade bonds, random moves and net spins, and from the lowest neutral shapes among 120 relaxations in the learned potential PET-MAD and in another. r²SCAN+rVV10 relaxed the lowest few at each charge in the main cell of 144 sites at Γ, and HSE06, which has no dispersion here, relaxed the lowest few of those, and each charge's shape at the next. r²SCAN+rVV10 also tried HSE06's lowest. rev-vdW-DF2 relaxed only r²SCAN+rVV10's lowest, or failing that HSE06's. Each of these three functionals has its own lattice, which is held. Forces were brought under 0.025 eV/Å. The charges from −2 to +2 were tried. The screened hybrid is a single point on HSE06's structure. It is r²SCAN with a share of exact exchange that follows the sheet's calculated screening, from 15% at short range to 100% at long range. Spin–orbit coupling is only in the values that name it, which are single points with any moment along the normal. Each listed charge's lowest state in the main cell was tested by our DFT code's search for lower electronic states. A charged cell is corrected to a lone defect by our own form of the dielectric-slab correction (after Komsa and others, Phys. Rev. X 4, 031044), with r²SCAN+rVV10's static polarisabilities and the far atoms' potentials. The large cell has 256 sites.", "lab_check_and_known_error": "This kind missed its lab check for levels, sites and ionisation energies, and passed it for the type of doping. The levels were measured by tunnelling in Mo and W dichalcogenides on substrates, while these sheets are free, and are themselves uncertain by 0.1 to 0.35 eV. With spin–orbit shifts added, HSE06's one-electron levels missed 21 measured depths by 0.30 eV on average (14% of the gap, against a mark of 10%), mostly by being shallower, and ordered 87% of clearly different pairs rightly. Its charge transition levels missed 12 by 0.29 eV (15%), the screened hybrid's by 0.27 (14%), and both ordered only 55% rightly. HSE06 had the measured type of doping in 24 of 26 cases, and the site, shape or spin in 10 of 14, some of them measured on thicker crystals, and two hosts' ionisation energies missed by 3% on average. Before doubtful measurements were set aside those were 25 of 29, 10 of 15 and, for three hosts, 6%. No formation energy was checked against a measurement. In r²SCAN+rVV10, and mostly in Mo and W dichalcogenides, a cell about twice as large moved formation energies and levels by 0.02 eV on average (under 1% of the mean energy or gap), though a shallow carrier's can move by 0.2. In that functional VASP repeated 49 formation energies to 0.02 eV on average (0.7% of their mean size), and 99 levels to under 0.01 eV (0.3% of the gap). In 59 cases from across this kind, a search with three times the starts found an HSE06 state that was over 0.1 eV lower (4% of a typical gap) at 10 of 195 charges, by up to 0.85 eV, though at none in a Mo or W dichalcogenide.", "definitions": "A defect counts as named while its guests stay near their sites and no other atom leaves its own by most of a bond. Other defects of the same atoms, such as swaps, weren't searched in full. Charge transition levels are thermodynamic, between the lowest shapes and spins found at each charge, and include the weakly screened energy of charging a sheet in vacuum. Of the band gaps, only the screened hybrid's and G₀W₀'s have that energy too, so a level just beyond another method's edge (a negative depth) can be inside a free sheet's gap. The screened hybrid's depths can be a few tenths of an eV too large, as its gap is mostly wider than G₀W₀'s and lacks spin–orbit coupling. A substrate or a dielectric would narrow the gap, and make donors and acceptors shallower. A carrier spreads over the cell if its mean weight on the outer half of the atoms is over 60% of that on all. A charge that is only such a carrier isn't counted, and a method that doesn't hold a charge has no value for its levels. A defect that is positive at mid-gap acts as a donor, and one that is negative as an acceptor, while a neutral one may still be a deep trap. There two charges are given where a level lies within 0.1 eV, and a neutral defect's spread carrier counts as given up. The screening length is 2π times the in-plane polarisability. One-electron levels are Kohn–Sham eigenvalues above that method's valence band, aligned by the far atoms with no charge correction. They're among the ten bands on either side of the last filled one, less those that spread over the cell. Without spin or spin–orbit coupling each holds two electrons. HSE06's solid reservoirs have r²SCAN+rVV10's cells, which are scaled to its own minimum unless they hold layers, chains or molecules. In a limit that is rich in one of the host's elements, the monolayer sets the other's, and no further compound is considered. A method in which the monolayer is unstable against its elements has no such limits. Heights count from the bent sheet, and nearest atoms are in Å from the defect's middle, with z along the normal. Moments are Hirshfeld's. A small v is a vacancy.", "notes": ["In HSE06 and r²SCAN+rVV10 neutral N_ad is metastable, since the same atoms are lower as another defect, which is described at the end. No barrier between them was calculated, and no other neutral value is of that form.", "At the charge +2, r²SCAN+rVV10 didn't hold a further hole at the defect.", "At the charge -2, r²SCAN+rVV10 didn't hold a further electron at the defect, though a run held it with the same atoms as another defect."], "host_values": {"lattice_constants_Å": {"HSE06": [3.598], "r²SCAN+rVV10": [3.577], "rev-vdW-DF2": [3.61]}, "bonds_in_HSE06_Å": {"Ga–S": [2.33], "Ga–Ga": [2.46]}, "band_gap_eV": {"HSE06": 3.24, "screened hybrid": 4.29, "r²SCAN+rVV10": 2.81, "rev-vdW-DF2": 2.43, "r²SCAN+rVV10 with spin–orbit coupling": 2.8, "G₀W₀ from r²SCAN, on HSE06's structure": 4.25}, "valence_band_from_the_vacuum_eV": {"HSE06": -6.78, "screened hybrid": -7.34, "r²SCAN+rVV10": -6.49, "rev-vdW-DF2": -6.45, "r²SCAN+rVV10 with spin–orbit coupling": -6.49}, "static_screening_length_in_r²SCAN+rVV10_Å": 32.8, "carriers_trapped_by_the_perfect_sheet": {"about": "In the same cells and methods, the sheet with no defect was searched for a pair of holes or of electrons that traps itself, from joined atoms and broken bonds, and in HSE06 for a single carrier, from a few distortions. A positive depth means that they are lower trapped than in the band, and a negative one that the state is metastable. No barrier to trapping was calculated, and none of this was checked against a measurement.", "states": [{"carriers": "two electrons", "structure_in_HSE06": "Of the host's atoms, these have drawn together: Ga–Ga from 4.36 to 2.71 Å. Of the host's atoms, these have drawn apart: Ga–S from 2.33 to 3.26 Å and Ga–S from 2.33 to 3.27 Å.", "transition": "(0/-2)", "below_the_conduction_band_eV": {"HSE06": -0.64, "screened hybrid": -0.13, "r²SCAN+rVV10": -0.77}}, {"carriers": "a hole", "structure_in_HSE06": "No bond is made or broken. The largest moment is 0.12 μB, on Ga.", "transition": "(+1/0)", "above_the_valence_band_eV": {"HSE06": -0.27, "screened hybrid": 0.25}}, {"carriers": "two holes", "structure_in_HSE06": "Of the host's atoms, these have drawn apart: Ga–Ga from 2.46 to 4.32 Å.", "transition": "(+2/0)", "above_the_valence_band_eV": {"HSE06": -0.43, "screened hybrid": 0.01, "r²SCAN+rVV10": -0.83}}]}, "formation_energy_eV_per_formula_unit": {"HSE06": -1.55, "r²SCAN+rVV10": -1.46, "rev-vdW-DF2": -1.28}}, "formation_energy_when_neutral_eV": {"caution": "Some of these results are doubtful; see the notes after them.", "from N₂ gas": {"HSE06": 3.67, "r²SCAN+rVV10": 3.48, "rev-vdW-DF2": 3.37, "r²SCAN+rVV10 in the large cell": 3.48}, "notes_on_the_results": {"caution": ["At the charge 0 the same atoms were 1.5 eV lower as another defect, in HSE06, which isn't counted."]}}, "energy_released_as_the_free_neutral_atom_joins_the_sheet_eV": {"HSE06": 1.23, "r²SCAN+rVV10": 1.32, "rev-vdW-DF2": 1.78, "r²SCAN+rVV10 in the large cell": 1.31}, "charge_with_the_Fermi_level_at_mid_gap": {"HSE06": "0", "screened hybrid": "0", "r²SCAN+rVV10": "0", "rev-vdW-DF2": "0"}, "charges_stable_within_the_gap": {"HSE06": [1, 0, -1], "screened hybrid": [1, 0, -1]}, "charge_transition_levels": [{"transition": "(+1/0)", "caution": "Some of these results are doubtful; see the notes after them.", "from_the_vacuum_eV": {"HSE06": -6.46, "screened hybrid": -6.51, "r²SCAN+rVV10": -6.45, "rev-vdW-DF2": -6.49, "r²SCAN+rVV10 with spin–orbit coupling": -6.45, "r²SCAN+rVV10 in the large cell": -6.45}, "above_the_valence_band_eV": {"HSE06": 0.31, "screened hybrid": 0.83, "r²SCAN+rVV10": 0.04, "rev-vdW-DF2": -0.04, "r²SCAN+rVV10 with spin–orbit coupling": 0.04, "r²SCAN+rVV10 in the large cell": 0.04}, "below_the_conduction_band_eV": {"HSE06": 2.92, "screened hybrid": 3.47, "r²SCAN+rVV10": 2.76, "rev-vdW-DF2": 2.47, "r²SCAN+rVV10 with spin–orbit coupling": 2.76, "r²SCAN+rVV10 in the large cell": 2.76}, "notes_on_the_results": {"caution": ["At the charge +1 the same atoms were 1.2 eV lower as another defect, in r²SCAN+rVV10's rough search, which isn't counted. At the charge 0 the same atoms were 1.5 eV lower as another defect, in HSE06, which isn't counted."]}}, {"transition": "(0/-1)", "caution": "Some of these results are doubtful; see the notes after them.", "from_the_vacuum_eV": {"HSE06": -4.57, "screened hybrid": -4.57, "r²SCAN+rVV10": -4.63, "rev-vdW-DF2": -4.89, "r²SCAN+rVV10 with spin–orbit coupling": -4.63, "r²SCAN+rVV10 in the large cell": -4.62}, "above_the_valence_band_eV": {"HSE06": 2.21, "screened hybrid": 2.77, "r²SCAN+rVV10": 1.87, "rev-vdW-DF2": 1.56, "r²SCAN+rVV10 with spin–orbit coupling": 1.86, "r²SCAN+rVV10 in the large cell": 1.87}, "below_the_conduction_band_eV": {"HSE06": 1.03, "screened hybrid": 1.52, "r²SCAN+rVV10": 0.94, "rev-vdW-DF2": 0.87, "r²SCAN+rVV10 with spin–orbit coupling": 0.94, "r²SCAN+rVV10 in the large cell": 0.93}, "notes_on_the_results": {"caution": ["At the charge 0 the same atoms were 1.5 eV lower as another defect, in HSE06, which isn't counted. At the charge -1 the same atoms were 2.3 eV lower as another defect, in r²SCAN+rVV10's rough search, which isn't counted."]}}], "agreement_of_the_methods": "HSE06, r²SCAN+rVV10 and rev-vdW-DF2 agree on the sign of the formation energy from the elements, and span 0.30 eV, or 8% of the largest. HSE06, screened hybrid, r²SCAN+rVV10 and rev-vdW-DF2 agree on its charge at mid-gap. From the vacuum, the 4 functionals' (+1/0) levels span 0.06 eV, or 2% of HSE06's gap. From the vacuum, the 4 functionals' (0/-1) levels span 0.32 eV, or 10% of HSE06's gap.", "states": [{"charge": 1, "method": "HSE06", "net_spin_μB": 2, "structure": "One N lies 0.12 Å beyond the sheet's outer plane of atoms, with 1 S at 1.54 Å and 1 Ga at 1.94 Å. Of the host's atoms, these have drawn apart: Ga–S from 2.33 to 3.36 Å.", "largest_moments_μB": ["N 0.99", "S 0.52", "Ga 0.07", "Ga 0.07", "Ga 0.05"], "Bader_charges_e": ["N -1.20"], "one_electron_levels_in_the_gap_eV": {"HSE06": ["2.85: up, empty, 61% on Ga, 37% on S", "1.34: down, empty, 40% on N, 36% on S, 24% on Ga", "1.44: down, empty, 45% on N, 35% on S, 20% on Ga", "2.92: down, empty, 60% on Ga, 38% on S"], "r²SCAN+rVV10 with spin–orbit coupling": ["0.68: empty", "0.80: empty", "2.40: empty", "2.47: empty", "2.70: empty"]}, "charge_correction_eV": 0.79, "nearest_atoms": ["N 0.00 0.00 2.47", "S 1.32 -0.76 2.64", "Ga -1.35 0.78 1.31", "S -1.15 2.82 2.36", "S -3.01 -0.41 2.36", "Ga 0.84 -2.81 1.23", "Ga 2.86 0.68 1.23"], "next_states_found": [{"higher_by_eV": {"HSE06": 0.34}, "net_spin_μB": 0, "structure": "One N lies 0.37 Å beyond the sheet's outer plane of atoms, with 1 S at 1.52 Å and 1 Ga at 1.97 Å. Of the host's atoms, these have drawn apart: Ga–S from 2.33 to 3.20 Å and Ga–S from 2.33 to 3.24 Å."}]}, {"charge": 0, "method": "HSE06", "net_spin_μB": 1, "structure": "One N lies 0.28 Å beyond the sheet's outer plane of atoms, with 1 S at 1.60 Å and 1 Ga at 1.89 Å. Of the host's atoms, these have drawn apart: Ga–S from 2.33 to 3.15 Å.", "largest_moments_μB": ["N 0.60", "S 0.19", "Ga 0.05"], "Bader_charges_e": ["N -1.24"], "one_electron_levels_in_the_gap_eV": {"HSE06": ["0.01: up, filled, 65% on S, 35% on Ga", "0.05: up, filled, 50% on S, 32% on Ga, 17% on N", "0.01: down, filled, 65% on S, 35% on Ga", "0.19: down, filled, 40% on S, 32% on N, 28% on Ga", "2.30: down, empty, 47% on N, 30% on S, 23% on Ga"], "r²SCAN+rVV10 with spin–orbit coupling": ["0.01 (×2): filled", "0.12: filled", "0.32: filled", "1.63: empty", "2.71 (×2): empty"]}, "nearest_atoms": ["N 0.00 0.00 2.67", "S 1.06 -1.20 2.66", "Ga -1.40 0.34 1.44", "S -1.40 2.48 2.37", "Ga 2.56 0.18 1.36", "S 2.35 2.25 2.39", "S -3.17 -0.83 2.39", "Ga 0.62 -3.03 1.28", "Ga 0.51 3.30 1.34"]}, {"charge": -1, "method": "HSE06", "net_spin_μB": 0, "structure": "One N lies 0.54 Å beyond the sheet's outer plane of atoms, with 1 S at 1.58 Å and 1 Ga at 1.82 Å. Of the host's atoms, these have drawn apart: Ga–S from 2.33 to 2.98 Å. The sheet bends by 0.2 Å across the cell.", "Bader_charges_e": ["N -1.50"], "one_electron_levels_in_the_gap_eV": {"HSE06": ["0.11 (×2): filled, 64% on S, 36% on Ga", "1.13: filled, 36% on N, 35% on S, 29% on Ga", "1.35: filled, 51% on N, 28% on S, 21% on Ga"], "r²SCAN+rVV10 with spin–orbit coupling": ["0.10 (×4): filled", "1.12 (×2): filled", "1.45 (×2): filled"]}, "charge_correction_eV": 0.81, "nearest_atoms": ["N 0.00 0.00 3.02", "S 1.36 -0.78 2.77", "Ga -1.04 0.60 1.65", "S -2.98 -0.47 2.43", "S -1.07 2.82 2.43", "Ga 1.01 -2.60 1.40", "Ga 2.76 0.44 1.40"]}], "lowest_neutral_shapes_of_the_search": [{"method": "r²SCAN+rVV10, roughly, in the small cell", "above_the_lowest_eV": 0.0, "net_spin_μB": 1, "structure": "One N lies 0.46 Å beyond the sheet's outer plane of atoms, with 1 S at 1.61 Å and 1 Ga at 1.90 Å. Of the host's atoms, these have drawn apart: Ga–S from 2.33 to 3.11 Å."}, {"method": "r²SCAN+rVV10, roughly, in the small cell", "above_the_lowest_eV": 0.0, "net_spin_μB": 1, "structure": "One N lies 0.53 Å beyond the sheet's outer plane of atoms, with 1 S at 1.62 Å and 1 Ga at 1.90 Å. Of the host's atoms, these have drawn apart: Ga–S from 2.33 to 3.11 Å."}, {"method": "r²SCAN+rVV10, roughly, in the small cell", "above_the_lowest_eV": 0.74, "net_spin_μB": 1, "structure": "One N lies 1.51 Å beyond the sheet's outer plane of atoms, in line with a site of S along the normal, with 1 S at 1.57 Å."}], "the_same_neutral_atoms_as_another_defect": {"lower_by_eV": {"HSE06": 1.46, "r²SCAN+rVV10": 1.56}, "method": "HSE06", "net_spin_μB": 1, "structure": "One N lies in the sheet's middle plane, bridging two atoms, with 2 Ga at 1.85 Å. Of the host's atoms, these have drawn apart: Ga–Ga from 2.46 to 3.45 Å."}, "run_times": ["r²SCAN+rVV10 single point in our DFT code (48 atoms): 14 s on 4 vCPUs (AMD EPYC).", "r²SCAN+rVV10 rough relaxations of the search, up to eight in turn, in our DFT code, 24 runs (49 atoms): 27 to 3,278 s each on 4 vCPUs (AMD EPYC, AMD EPYC 9755).", "relaxations with a learned potential, and not DFT (49 atoms): 9 s on one shared H100.", "relaxations with the learned potential PET-MAD, and not DFT (49 atoms): 83 s on 16 vCPUs (Intel Xeon).", "r²SCAN+rVV10 single point in our DFT code, 5 runs (144 to 145 atoms): 40 to 234 s each on 16 vCPUs (AMD EPYC, AMD EPYC 9755, Intel Xeon 6975P-C).", "r²SCAN+rVV10 relaxation in our DFT code, 8 runs (145 atoms): 82 to 422 s each on 16 vCPUs (AMD EPYC, AMD EPYC 9755, Intel Xeon, Intel Xeon 6975P-C).", "HSE06 single point in our DFT code (144 atoms): 17 s on one H200.", "HSE06 relaxation in our DFT code, 9 runs (145 atoms): 16 to 51 s each on one H200.", "HSE06 relaxation in our DFT code, 2 runs (145 atoms): 23 to 33 s each on one H100.", "r²SCAN+rVV10 search for a lower electronic state in our DFT code, 5 runs (145 atoms): 325 to 568 s each on 16 vCPUs (AMD EPYC 9755, Intel Xeon 6975P-C).", "HSE06 search for a lower electronic state in our DFT code, 4 runs (145 atoms): 42 to 62 s each on one H100.", "screened hybrid single point in our DFT code (144 atoms): 36 s on one H200.", "screened hybrid single point with a search for a lower electronic state in our DFT code, 3 runs (145 atoms): 71 to 147 s each on one H100.", "rev-vdW-DF2 single point in our DFT code (144 atoms): 67 s on 16 vCPUs (AMD EPYC).", "rev-vdW-DF2 relaxation with a search for a lower electronic state in our DFT code, 3 runs (145 atoms): 209 to 569 s each on 16 vCPUs (AMD EPYC 9755).", "r²SCAN+rVV10 spin–orbit single point in our DFT code (144 atoms): 14 s on one H200.", "r²SCAN+rVV10 spin–orbit single point with a search for a lower electronic state in our DFT code, 3 runs (145 atoms): 19 to 48 s each on one H100.", "r²SCAN+rVV10 single point in our DFT code (256 atoms): 13 s on one H200.", "r²SCAN+rVV10 relaxation in our DFT code, 3 runs (257 atoms): 20 to 36 s each on one H100."]}